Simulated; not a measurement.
{"formula": "Y6OsI10", "space_group": "P-1", "property": "band gap", "method": {"name": "HSE06, without phonons or spin–orbit coupling, but for the values that name the coupling", "program": "dft", "known_error": "In our tests on 13 compounds of Ru, Rh or Os without moments, to which it gave under 2.3 eV, HSE06's gap was always wider than the measured one, by 0.35 eV on average."}, "notes": ["HSE06's band edges were sought on its k-mesh, at points where the ground state's bands lie at or near their edges, and where its own levels pointed to a narrower gap. So a place that symmetry doesn't fix is usually taken from those bands, and is only rough.", "The change that spin–orbit coupling makes to the gap is from HSE06 made self-consistent with it.", "Coordinates of k are in the reciprocal axes of the conventional cell."], "values": {"band_gap_eV": 0.68, "gap_type": "indirect", "valence_top_at": "zone-boundary point k = (0.5, −0.5, 0)", "conduction_bottom_at": "zone-boundary point k = (0, 0.5, 0)", "least_direct_gap_eV": 0.75, "least_direct_gap_at": "near k = (−0.09, 0.14, 0.01)", "band_gap_with_spin_orbit_eV": 0.66, "least_direct_gap_with_spin_orbit_eV": 0.73}, "structure": {"cell": {"a": 7.632, "b": 9.481, "c": 9.676, "alpha": 107.84, "beta": 97.28, "gamma": 105.02}, "sites": [["Y", "2i", 0.0283, 0.7259, 0.9195], ["Y", "2i", 0.1154, 0.0409, 0.7504], ["Y", "2i", 0.3637, 0.1328, 0.1723], ["Os", "1a", 0, 0, 0], ["I", "2i", 0.0882, 0.3719, 0.8185], ["I", "2i", 0.2034, 0.7301, 0.6438], ["I", "2i", 0.2723, 0.0919, 0.4676], ["I", "2i", 0.3593, 0.4622, 0.2773], ["I", "2i", 0.4479, 0.8105, 0.0917]], "relaxed_in": "r²SCAN+rVV10", "starting_structure": "a calculated one from the Materials Project"}, "ground_state": {"method": "r²SCAN+rVV10", "program": "dft", "energy_above_hull_meV_per_atom": 0, "band_gap_eV": 0.28, "band_gap_with_spin_orbit_eV": 0.26, "magnetic_order": "none"}, "notes_on_the_results": {"notes": ["The coupling changes the ground state's gap by at most a third, and on average narrows its direct gaps by under a third of the least one, so the bands are taken not to be inverted by it."]}, "run_times": {"this_property": ["HSE06 single point with band energies, 2 runs (17 atoms, 18 k-points): 48 s (bands at 11 k-points) and 63 s (bands at 14 k-points) on 32 vCPUs (AMD EPYC).", "HSE06 single point with band energies, 2 runs (17 atoms, 8 k-points): 79 s (bands at 9 k-points) and 1.7 min (bands at 14 k-points) on 16 vCPUs (AMD EPYC).", "HSE06 single point (17 atoms, 18 k-points): 2.3 min on 32 vCPUs (AMD EPYC).", "HSE06 single point (17 atoms, 8 k-points): 2.8 min on 16 vCPUs (AMD EPYC).", "HSE06+SOC single point with band energies, 2 runs (17 atoms, 18 k-points): 4.5 min (bands at 4 k-points) and 7.7 min (bands at 14 k-points) on 32 vCPUs (AMD EPYC).", "Together these used 10 vCPU-hours."]}}